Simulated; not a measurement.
{"formula": "SbP2O6F", "space_group": "C2/c", "property": "band gap under pressure", "method": {"name": "r²SCAN, from cells of slightly less and more volume with the shape and atoms relaxed, at 0 K", "program": "dft", "known_error": "In our tests of r²SCAN on nine mostly stiff crystals without moments, the gap's dE/d ln V was on average 1.0 eV from the measured one and its dE/dP 7 meV per GPa, though a soft crystal's error per GPa can be many times that."}, "notes": ["The slopes leave out spin–orbit coupling, which can change them.", "The remaining notes are on the crystal's structure and ground state.", "The gap in r²SCAN is typically 20 to 30% too narrow, by our tests."], "caution": "Some of these results are doubtful; see the notes after them.", "structure": {"cell": {"a": 13.266, "b": 11.79, "c": 4.379, "beta": 116.12}, "sites": [["Sb", "4e", 0, 0.2394, 0.25], ["P", "8f", 0.2348, 0.0802, 0.5316], ["O", "8f", 0.1121, 0.1094, 0.4162], ["O", "8f", 0.1782, 0.3378, 0.265], ["O", "8f", 0.2485, 0.4583, 0.7903], ["F", "4e", 0, 0.7906, 0.25]], "relaxed_in": "r²SCAN", "starting_structure": "a calculated one from the Alexandria database"}, "values": {"gap_slope_with_pressure_meV_per_GPa": null, "gap_slope_with_log_volume_eV": -3.06, "least_direct_gap_slope_with_log_volume_eV": -3.03, "hydrostatic_bulk_modulus_GPa": null}, "ground_state": {"method": "r²SCAN", "program": "dft", "energy_above_hull_meV_per_atom": 41, "band_gap_eV": 4.52, "band_gap_with_spin_orbit_eV": 4.45, "magnetic_order": "none"}, "notes_on_the_results": {"notes": ["With 2% less and more volume (steps of 0.02 in ln V), and the shape and atoms relaxed, the pressure changes by +0.40 and −0.36 GPa, which is a bulk modulus of 19.2 GPa. Each 1% of volume changes a by 0.01%, b by 0.58% and c by 0.18%, and the angles too. Since layers, chains and molecules are too easily squeezed without dispersion forces, that modulus can't be trusted, and nor can a slope per GPa, so neither counts as a result.", "The r²SCAN gap changes by +65 meV when squeezed and by −57 meV when stretched, so dE/d ln V is −3.06 eV and dE/dP is 159.5 meV per GPa.", "The least direct gap changes by +65 meV when squeezed and by −56 meV when stretched, so its dE/d ln V is −3.03 eV and its dE/dP is 157.8 meV per GPa.", "A small strain leads to a lower energy, so the structure may be unstable, and these results are for it with its symmetry kept.", "The remaining notes are on the crystal's structure and ground state.", "The crystal's relaxation moved far from the starting structure."]}, "run_times": {"this_property": ["r²SCAN relaxation in a fixed cell, 7 runs (20 atoms, 135 k-points): from 13 s (2 steps) to 38 s (7 steps) on 16 vCPUs (AMD EPYC), summing to 3.0 min.", "r²SCAN single point with band energies, 3 runs (20 atoms, bands at 58 k-points): from 8 s to 12 s (both of those: 30 k-points) on 16 vCPUs (AMD EPYC), summing to 31 s.", "Together these used 57 vCPU-minutes."]}}